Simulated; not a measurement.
{"fragment": "Sc(cyclo[CCHCHCHCH])", "formula": "ScC5H4", "covered_by": "N*, 12 in the cell, or 10.3 a nm²", "face": "Al₃Sc(111)", "about": "Part of a network of reactions for the thermal atomic layer deposition of Al3Sc on itself. The slab was cut from the crystal at rev-vdW-DF2's lattice (a = 4.094 Å), and is 7.3 Å thick, with its lowest 50% of atoms held and Al and Sc outermost. In rev-vdW-DF2 it had the lowest surface energy of 9 endings of 5 low-index faces that aren't polar, each in its smallest cell, at chemical potentials midway between those of the film's equilibria with its two neighbouring solids. In rev-vdW-DF2's tests of this slab with Cl, CO and an adatom, a finer k-mesh than the energies' moved an energy of adsorption by up to 0.03 eV (2.3%), a wider cell (where the site was the same) by 0.04 eV (2.8%), and more held layers by 0.11 eV (7.6%), where the percentages are of those energies' mean size.", "method": "Plane-wave PAW DFT in our DFT code. rev-vdW-DF2 made the structures and vibrations, from starts that learned potentials proposed, and r²SCAN+rVV10, optB88-vdW and RPBE are single points on those structures. optB88-vdW is close kin to rev-vdW-DF2, so their agreement shows little. RPBE has no dispersion, so it binds large fragments too weakly, to the slab and to each other. A star marks what is adsorbed. Energies are electronic, with no zero-point energy unless they say so. PET-MAD ran with D3 dispersion. The slab is Al48Sc16, with its lowest 32 atoms held, in a cell of 1.16 nm² by 25 Å, with a dipole correction. Its k-mesh is 2×2 shifted for structures and 3×3 shifted for energies, which are extrapolated from a Gaussian smearing of 0.2 eV. Each energy had a search for lower electronic states. rev-vdW-DF2's also tested for a magnet, and the other methods have spin only where it found one. In a bond or a structure the slab's atoms are marked (s) and the layer's (l), and z is from the slab's highest atom under the layer alone. Atoms count as bonded within 1.22 times the sum of their covalent radii plus 0.1 Å, and hollows of different stacking aren't told apart. Wavenumbers are with the slab held still, so by the reduced mass the stretch of a bond to one of its atoms is too low, by up to about half where that atom is much the lighter. The layer is held still too, so the stretch of a heavy atom's bond to one of its light atoms can be several times too low. The layer's copies are spectators, and whatever the equation names is added to them. Every structure has that same count, which stay whole on the slab but are arranged anew, and its energy is taken against the layer alone, as its own search arranged it, which needn't be the lowest way. What is added can squeeze the spectators into the rest of a small cell, which can cost more than on a wide face at this coverage. Only a metal atom that is added, bare or in a complex, may bond to spectators, and not if one of its ligands is their like. Any other bond to one counts as another species, and so as another step. Whether such a layer would form, or last at a process's temperature, isn't tested here.", "the_layer_alone_in_rev-vdW-DF2": {"copies_by_their_bonds": {"N to 2 Al and 1 Sc": 6, "N to 3 Al and 1 Sc": 5, "N to 3 Al and 2 Sc": 1}, "copies_under_a_slab_atom": 5, "it_rebuilds_the_face": "It moves atoms of the slab by up to about 1.2 Å."}, "known_errors": ["Against 9 binding energies of H, O and small molecules on Ru, Rh and Ir, derived from measurements, the mean absolute error was 0.33 eV (29% of the mean size) in rev-vdW-DF2, 0.49 (43%) in r²SCAN+rVV10, 0.33 (29%) in optB88-vdW and 0.29 (25%) in RPBE. In rev-vdW-DF2, all of them were too strong. RPBE's error is mostly that of NH₃ and two alkanes, which it binds too weakly or not at all. In rev-vdW-DF2, 7 differences between them of over 0.2 eV (0.61 on average) were 25% off, and 100% had the right sign. So rev-vdW-DF2 missed our pass mark (0.2 eV and 25%, with differences under 50% off and 85% right in sign). Trends between faces are barely tested. No measured case had a halogen, a precursor or a large ligand, or was on Mo or a compound.", "In all 26 whole reactions that were checked against tabulated enthalpies (of metal halides, carbonyls and RuO₄), all four methods put the way from the gaseous precursor to the film too far uphill, by a mean 1.6 to 1.9 eV a molecule (47% to 57% of the mean size). Their spread doesn't show this error, and how it's shared among the steps is unknown.", "That check is of clean faces. Among spectators only two values were checked, water's binding among O on Ru and CO's barrier to burning among O on Rh (with 0.44 of a layer, against the measured 0.5), and the mean absolute error was 0.18 eV (20% of the mean size) in rev-vdW-DF2, 0.33 (37%) in r²SCAN+rVV10, 0.18 (21%) in optB88-vdW and 0.27 (30%) in RPBE. These are too few for a pass.", "A lower arrangement may exist. A fragment that is no step's reactant has seldom had such a start.", "Of 161 random states and tops on covered faces, a search twice as long from another seed found one lower by over 0.1 eV for 29 (18%), by 1.12 eV at most, and only a higher one for 25. It found one for 1 of the 2 that had none.", "In 14 random cases with no spin in the narrower cells, VASP's r²SCAN+rVV10 gave the saddles' heights over their two ends within 0.008 eV of this program's on average (1.0% of their mean size), and 0.04 eV at worst."], "search": "The learned potential PET-MAD relaxed 64 starts, and then 48 changes to the lowest. Some were set aside, as one of the slab's atoms left its site (17 starts); it bonded to a spectator (1 start). Another learned potential relaxed the lowest again. DFT relaxed 5 of the proposed structures.", "reaction": "Sc(solid) + 5 CH4(g) → Sc(cyclo[CCHCHCHCH])* + 8 H2(g)", "its_energy_eV": {"covered": {"rev-vdW-DF2": 2.32, "r²SCAN+rVV10": 2.91, "optB88-vdW": 2.4, "RPBE": 3.5, "range": "1.18 eV, 42% of their mean size (0.59 eV without RPBE)", "signs": "agree"}, "clean": {"rev-vdW-DF2": 4.12, "r²SCAN+rVV10": 4.71, "optB88-vdW": 4.1, "RPBE": 5.5}}, "rise_from_the_clean_face_eV": {"rev-vdW-DF2": -1.81, "r²SCAN+rVV10": -1.8, "optB88-vdW": -1.7, "RPBE": -1.99, "range": "0.29 eV, 16% of their mean size (0.11 eV without RPBE)", "signs": "agree"}, "in_rev-vdW-DF2": {"bonded": "Sc to 3 Al and 1 Sc; C to 1 Al; Sc to a spectator's N (×2)", "bonded_on_the_clean_face": "Sc to 3 Al and 1 Sc; C to 1 Al and 1 Sc; C to 1 Sc; H to 1 Sc", "bonds_to_the_slab_Å": {"Sc1–Sc(s)": [3.03], "Sc1–Al(s)": [3.32, 3.35, 3.42], "C2–Al(s)": [1.98]}, "own_bonds_Å": {"Sc1–C2": 2.47, "Sc1–C3": 2.46, "C2–C3": 1.44, "Sc1–C5": 2.49, "C3–C5": 1.42, "Sc1–C7": 2.51, "C5–C7": 1.42, "Sc1–C9": 2.49, "C2–C9": 1.44, "C7–C9": 1.42}, "bader_charge_e": "not given, as its basins were doubtful", "work_function_eV": {"the_layer_alone": 4.42, "with_it": 3.54}, "to_the_nearest_spectators_Å": ["Sc1–N(l) 2.03", "Sc1–N(l) 2.03", "C2–N(l) 3.20"], "structure_Å": "Sc1 0.00 0.00 1.48; C2 2.38 -0.48 1.92; C3 1.62 -1.57 2.47; H4 1.63 -2.59 2.08; C5 0.83 -1.10 3.55; H6 0.16 -1.70 4.17; C7 1.10 0.28 3.72; H8 0.68 0.93 4.48; C9 2.04 0.66 2.73; H10 2.47 1.66 2.64; Sc(s) 0.97 0.21 -1.39; Al(s) -1.86 -0.48 -1.23; Al(s) 1.90 2.37 0.07; Al(s) -1.05 2.29 -0.84; Al(s) 3.47 -0.58 0.27; N(l) -0.42 -1.13 -0.16; N(l) 0.27 1.56 0.21; N(l) 3.45 -2.50 -0.32"}, "doubts": ["Some of these results are doubtful; see the notes after them."], "notes_on_the_results": {"doubts": ["Sc(cyclo[CCHCHCHCH])*, with the layer, moves an atom of the slab by about 1.52 Å, so it doesn't simply lie on the face as that was cut."]}, "run_times": ["a search for a fragment's layers with the learned potential PET-MAD (84 atoms): 2,096 s on 16 vCPUs (AMD EPYC).", "anneals by molecular dynamics, and relaxations with a learned potential, and not DFT (76 atoms): 122 s on one shared H100.", "relaxations with a learned potential, and not DFT, 2 runs (76 to 86 atoms): 2 s each on one shared H100.", "rev-vdW-DF2 relaxation of a slab in our DFT code, 10 runs (76 to 86 atoms): 57 to 343 s each on 16 vCPUs (AMD EPYC, Intel Xeon).", "rev-vdW-DF2 single point on a slab in our DFT code, with a search for lower electronic states, 4 runs (76 to 86 atoms): 39 to 422 s each on 16 vCPUs (AMD EPYC, Intel Xeon).", "a search for a fragment's poses with the learned potential PET-MAD (74 atoms): 688 s on 16 vCPUs (AMD EPYC).", "a search for a fragment's poses among spectators with the learned potential PET-MAD (86 atoms): 591 s on 16 vCPUs (Intel Xeon).", "r²SCAN+rVV10 single point on a slab in our DFT code, with a search for lower electronic states, 2 runs (76 to 86 atoms): 71 to 97 s each on 16 vCPUs (AMD EPYC).", "optB88-vdW single point on a slab in our DFT code, with a search for lower electronic states, 2 runs (76 to 86 atoms): 32 to 38 s each on 16 vCPUs (AMD EPYC, Intel Xeon).", "RPBE single point on a slab in our DFT code, with a search for lower electronic states, 2 runs (76 to 86 atoms): 23 to 27 s each on 16 vCPUs (AMD EPYC).", "rev-vdW-DF2 force constants of an adsorbate by finite differences in our DFT code, 2 runs (86 atoms): 292 to 569 s each on 16 vCPUs (AMD EPYC, Intel Xeon)."]}